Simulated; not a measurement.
{"formula": "La2BiO2", "space_group": "I4/mmm", "property": "surface energy and work function", "of": {"face": "(0 0 1)", "termination": "half a plane of Bi, with La at 2.35 Å beneath it as cut"}, "method": {"name": "r²SCAN on a slab", "program": "dft", "known_error": "In our r²SCAN tests, work functions were 0.2 eV too low on average and up to 0.7 (37 faces of 16 crystals), and five elements' mean surface energies within 21% of measurement; compounds' are untested."}, "notes": ["The surface stress is rough: in our test on one face of a metal, it went from 0.8 to 1.9 N/m with the mesh and the thickness.", "The cut leaves half of one plane on each side, and a face that ends in a whole plane can have very different values.", "The cut breaks 24.0 La–Bi (3.72 Å) bonds per nm², for the two new faces together.", "The slab is bare and stoichiometric. A learned potential (PET-OMat) chose its cut and starting positions, from which r²SCAN relaxed it. A reconstruction may have been missed, and no other thickness was tried.", "The values leave out spin–orbit coupling."], "caution": "Some of these results are doubtful; see the notes after them.", "values": {"surface_energy_J_per_m2": 0.99, "work_function_eV": 5.18, "tensile_surface_stress_averaged_over_directions_N_per_m": -0.6, "outer_atoms_move_out_from_slab_middle_A": {"Bi": -0.23}}, "structure": {"cell": {"a": 4.078, "c": 14.244}, "sites": [["La", "4e", 0, 0, 0.3352], ["Bi", "2a", 0, 0, 0], ["O", "4d", 0, 0.5, 0.25]], "relaxed_in": "r²SCAN", "starting_structure": "a calculated one from the Materials Project", "slab": {"atoms": 20, "thickness_A": 14.2, "surface_cell": {"a": 4.08, "b": 8.16, "gamma": 90.0}}}, "ground_state": {"method": "r²SCAN", "program": "dft", "energy_above_hull_meV_per_atom": 0, "magnetic_order": "none"}, "notes_on_the_results": {"notes": ["The final run, on a finer mesh than the relaxation's, leaves forces of up to 0.13 eV/Å, so the moves are rough."]}, "run_times": {"this_property": ["The learned potential PET-OMat, first guess at the structure, which DFT may not use (5 atoms): 10 s on 4 vCPUs (AMD EPYC).", "The learned potential PET-OMat, screening and relaxations of candidate slabs, 3 runs (at most 112 atoms): from 33 s (1 face) to 3.2 min (12 faces) on 16 vCPUs (AMD EPYC), summing to 4.4 min.", "r²SCAN relaxation in a fixed cell, 3 runs (cell with vacuum): from 72 s (20 atoms, 45 k-points, 7 steps) to 4.7 min (40 atoms, 25 k-points, 4 steps) on 16 vCPUs (AMD EPYC), summing to 7.7 min.", "r²SCAN single point, 5 runs: from 23 s (20 atoms, 98 k-points, cell with vacuum) to 2.0 min (40 atoms, 56 k-points, cell with vacuum) on 16 vCPUs (AMD EPYC), summing to 5.2 min.", "r²SCAN single point (5 atoms, 1,764 k-points): 80 s on 4 vCPUs (AMD EPYC).", "Together these used 4.7 vCPU-hours.", "These runs were for 3 cuts of its faces together."]}}